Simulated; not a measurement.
{"formula": "NaScSnCl6", "space_group": "P-31c", "property": "band gap", "method": {"name": "HSE06, without phonons or spin–orbit coupling, but for the values that name the coupling", "program": "dft", "known_error": "In our tests on 31 oxides and halides of Zn, Cd, Ga, In, Ge, Sn or Sb, HSE06's gap was nearly always narrower than the measured one, by 0.55 eV on average."}, "notes": ["The change that spin–orbit coupling makes to the gap is from HSE06 made self-consistent with it."], "structure": {"cell": {"a": 6.73, "c": 11.902}, "sites": [["Na", "2c", "1/3", "2/3", 0.25], ["Sc", "2d", "2/3", "1/3", 0.25], ["Sn", "2b", 0, 0, 0], ["Cl", "12i", 0.0269, 0.3667, 0.6295]], "relaxed_in": "r²SCAN+rVV10", "starting_structure": "a calculated one from the Alexandria database"}, "values": {"band_gap_eV": 3.54, "gap_type": "indirect", "valence_top_at": "Γ", "conduction_bottom_at": "M", "least_direct_gap_eV": 3.78, "least_direct_gap_at": "Γ", "band_gap_with_spin_orbit_eV": 3.51, "least_direct_gap_with_spin_orbit_eV": 3.7}, "ground_state": {"method": "r²SCAN+rVV10", "program": "dft", "energy_above_hull_meV_per_atom": 29, "band_gap_eV": 2.7, "band_gap_with_spin_orbit_eV": 2.69, "magnetic_order": "none"}, "run_times": {"this_property": ["HSE06 single point with band energies (18 atoms, 32 k-points, bands at 1 k-point): 37 s on 16 vCPUs (Intel Xeon).", "HSE06 single point (18 atoms, 12 k-points): 11 s on 16 vCPUs (Intel Xeon).", "HSE06+SOC single point (18 atoms, 12 k-points): 78 s on 16 vCPUs (Intel Xeon).", "Together these used 34 vCPU-minutes."]}}